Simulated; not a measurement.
{"material": "amorphous SiO₂/largely crystalline HfO₂ with an oxide layer of 75% Ca and 25% Sr", "family": "dipole layers between amorphous silica and largely crystalline hafnia", "design": {"dopant": "Sr", "codopant": "Ca", "share": 75}, "added_cations_1e14_per_cm2": {"Ca": 5.44, "Sr": 1.81}, "method": "Learned potentials made this structure. NEP89 quenched the two films, and PET-MAD relaxed them, and then, with every mass set to 25 u, melted the middle of the stack at 5000 K, held it at 3200 K for 4.5 ps, cooled it to 1400 K in 9 ps and then to 100 K, and relaxed it. r²SCAN at 500 eV (PAW, Γ point, dipole correction) then relaxed it for up to 12 steps, towards 0.12 eV/Å. Atoms tagged 0 stayed where the potentials put them, and those tagged 2 moved as one body. The undoped stacks' and crystalline oxides' values were calculated beforehand in the DFT code, with the same PAW files. A threshold shift is the vacuum step of a blank, which is the same stack with a layer of HfO₂, less this stack's.", "check_against_measurements": "This method missed its check: for six elements, differences between mean shifts were 0.32 V off, where 0.25 was allowed and predicting no change gives 0.44. That supports a large change's direction, and not its size. The other quantities are unchecked. No measured shift was compared for Ca. Measured with Sr alone, in other stacks: the most negative of five caps of unknown dose (Kirsch et al., Applied Physics Letters, 2008), whose shifts were 0.25 to 0.6 V in size (Sivasubramani et al., VLSI Symposium 2007).", "limits": "There is no silicon channel, gate metal or fixed charge, and the layer was put at the interface by hand. The potentials have no explicit long-range electrostatics. PET-MAD's energies favour large dipoles more than r²SCAN's do, so it probably exaggerates differences between layers. The slab's free faces can set its gap. The melt's height is fixed by an assumed volume for each oxide, which the added thickness mostly repeats.", "note": "This is one small glass. Its step scatters from glass to glass by 0.6 to 1.2 V, depending on the layer, so only the mean of many is a prediction. A state's shares are as the DFT code divides it among the atoms, and another division would give other shares.", "zero_of_the_shifts": "The blank only adds HfO₂ to HfO₂, which should shift nothing, yet its vacuum step lies 0.26 ± 0.05 V from that of the stack with no layer, for an unknown cause. So the zero of these shifts is unsure by about that much, and those from the blank were mostly more negative than the measured ones.", "threshold_shift_of_all_cells_V": {"mean": -0.994, "standard_error": 0.088, "cells": 128, "mean_from_the_stack_with_no_layer": -0.729}, "r2SCAN": {"vacuum_step_hafnia_less_silica_eV": -0.72, "slab_gap_eV": 4.171, "highest_filled_state_shares": {"O": 0.94, "Si": 0.0, "Hf": 0.03, "Ca": 0.02, "Sr": 0.01}, "lowest_empty_state_shares": {"O": 0.39, "Si": 0.0, "Hf": 0.61, "Ca": 0.0, "Sr": 0.0}, "threshold_shift_V": -0.839, "largest_force_left_eV_per_angstrom": 0.742, "dopants": {"Ca": {"effective_coordination_number": 5.05, "oxygen_bond_angstrom": 2.381, "share_of_its_oxygens_on_Si": 0.41, "share_of_its_oxygens_on_Hf": 0.64}, "Sr": {"effective_coordination_number": 4.9, "oxygen_bond_angstrom": 2.506, "share_of_its_oxygens_on_Si": 0.67, "share_of_its_oxygens_on_Hf": 0.33}}, "Si_O_Si_bridges": 44, "oxygens_on_one_Si": 9, "O_O_bonds": 0}, "structure_from_the_learned_potentials": {"cell_angstrom": [10.5, 10.5, 29.0], "elements": "O O Si O O O O Si Si O O Si O O O Si O O Si Si Si O O Si O O O Si O O Si Si O O O O O Si Si O O O Si Si O O Si O O Si O O O O O O O O O Si O Si Si O O O O Si Si O O Si O Hf O Hf O Hf Hf O O Hf Hf O O O O Hf O O O O O O O Hf O Hf O Hf O Hf O O Hf O O Hf O O O Hf O Hf O O O O O Hf O O O Hf O O O O Hf Hf O Hf Hf Hf O O O Hf O O O O O Hf O Ca O Ca O Sr O O O Ca Ca Ca O O Ca Sr", "tags": "0111010001010011100100100000110011000100101011101110101000011010111101111122111211212222112221121111121221112222222211111211121212211212222112221111111111111111", "positions_angstrom": [[2.293, 9.936, 7.311], [7.763, 0.58, 10.18], [2.736, 0.3, 13.25], [2.663, 5.223, 11.114], [10.026, 10.475, 7.517], [10.245, 8.406, 11.686], [7.614, 9.796, 6.208], [3.198, 8.731, 6.717], [0.568, 2.601, 8.784], [3.649, 1.514, 12.532], [9.346, 1.275, 5.42], [1.476, 5.295, 12.407], [1.461, 1.271, 8.792], [9.196, 4.045, 5.551], [5.713, 2.86, 11.919], [7.006, 5.975, 9.761], [5.132, 0.524, 10.649], [6.15, 9.936, 8.363], [1.002, 10.329, 8.211], [7.075, 3.71, 11.664], [3.392, 6.002, 7.593], [3.493, 7.612, 7.87], [8.38, 7.126, 12.46], [0.441, 7.893, 5.917], [5.853, 1.203, 6.402], [0.282, 7.858, 7.558], [1.754, 5.787, 7.66], [6.083, 5.442, 6.859], [7.085, 4.385, 10.176], [2.044, 1.197, 14.369], [0.398, 6.431, 8.369], [9.341, 2.633, 6.34], [5.836, 7.23, 13.487], [3.694, 2.843, 10.285], [2.081, 8.043, 5.645], [0.166, 2.857, 7.242], [4.703, 9.292, 6.235], [2.931, 4.195, 9.85], [6.062, 10.117, 6.747], [10.09, 9.16, 5.336], [6.004, 3.871, 15.659], [6.029, 2.026, 8.862], [4.147, 5.993, 16.527], [9.2, 10.286, 6.111], [0.857, 9.518, 9.623], [1.428, 3.8, 9.397], [0.479, 9.768, 11.168], [9.614, 5.577, 7.773], [10.0, 0.552, 11.454], [4.55, 1.922, 11.278], [9.712, 2.415, 9.651], [6.267, 6.156, 8.302], [3.712, 9.596, 13.622], [4.55, 5.86, 6.392], [1.786, 10.074, 12.074], [10.116, 6.56, 5.405], [7.469, 5.895, 6.086], [5.995, 3.833, 6.863], [8.076, 2.392, 7.32], [6.295, 0.57, 9.513], [1.59, 3.921, 13.243], [9.087, 5.544, 6.196], [8.936, 1.551, 10.757], [3.85, 4.76, 8.563], [10.394, 5.579, 11.976], [8.47, 6.627, 10.01], [6.1, 6.652, 10.974], [9.699, 6.858, 11.156], [6.465, 2.39, 7.345], [8.307, 2.638, 11.814], [0.414, 6.726, 9.917], [6.852, 6.555, 12.484], [6.251, 0.985, 15.894], [8.2, 0.641, 19.559], [4.649, 0.499, 21.655], [8.141, 1.76, 23.234], [1.169, 9.888, 17.899], [1.297, 5.809, 19.555], [2.827, 3.219, 18.322], [6.387, 2.912, 23.663], [2.864, 9.796, 20.008], [8.109, 0.31, 15.923], [9.887, 4.346, 22.132], [1.157, 2.189, 17.818], [4.648, 5.748, 21.649], [9.894, 0.47, 23.608], [1.137, 0.504, 21.65], [4.643, 7.008, 23.231], [6.517, 1.69, 19.038], [3.112, 7.281, 16.766], [9.896, 8.161, 23.661], [8.144, 8.476, 21.848], [4.645, 8.475, 21.842], [6.411, 9.878, 19.998], [8.472, 2.089, 16.951], [4.641, 1.76, 23.234], [0.855, 7.501, 18.695], [4.756, 5.77, 19.628], [7.591, 8.916, 15.563], [6.376, 2.623, 17.074], [3.414, 5.101, 15.407], [1.138, 1.761, 23.233], [10.341, 7.814, 15.912], [1.138, 3.228, 21.841], [1.14, 7.011, 23.228], [4.206, 4.953, 17.837], [6.29, 6.939, 19.477], [9.897, 3.444, 17.677], [6.397, 0.47, 23.606], [4.64, 3.222, 21.839], [2.89, 5.719, 23.593], [9.893, 9.598, 22.134], [8.136, 5.754, 21.65], [2.889, 4.341, 22.129], [8.138, 3.227, 21.843], [1.132, 5.752, 21.648], [2.883, 1.759, 19.701], [1.299, 4.728, 17.887], [6.331, 4.473, 20.05], [9.977, 8.519, 17.684], [8.592, 7.199, 18.281], [2.891, 8.158, 23.659], [3.139, 7.02, 19.586], [4.704, 0.617, 19.375], [9.747, 1.934, 19.425], [6.391, 5.719, 23.607], [9.909, 4.868, 19.835], [6.391, 8.16, 23.664], [2.729, 8.595, 18.362], [6.396, 9.594, 22.137], [8.149, 0.503, 21.652], [1.012, 0.745, 19.437], [7.959, 5.668, 19.45], [6.389, 4.345, 22.133], [10.162, 4.056, 15.827], [9.888, 2.912, 23.661], [2.891, 0.469, 23.601], [8.142, 7.008, 23.235], [2.89, 2.91, 23.659], [4.418, 2.16, 17.693], [9.92, 9.87, 20.011], [1.143, 8.478, 21.837], [9.887, 5.72, 23.603], [2.894, 9.594, 22.134], [4.493, 9.648, 17.945], [1.241, 5.925, 15.555], [1.934, 6.575, 13.264], [0.109, 2.377, 14.257], [7.086, 4.913, 12.757], [5.166, 8.976, 15.323], [9.377, 0.43, 14.466], [2.89, 4.46, 20.019], [8.49, 10.024, 17.833], [6.645, 8.5, 18.051], [7.392, 5.526, 15.797], [9.366, 8.657, 14.035], [7.976, 4.458, 17.829], [5.598, 6.731, 16.484], [3.625, 3.201, 14.312], [3.73, 7.656, 12.158]]}, "structure_after_r2SCAN": {"cell_angstrom": [10.5, 10.5, 29.0], "elements": "O O Si O O O O Si Si O O Si O O O Si O O Si Si Si O O Si O O O Si O O Si Si O O O O O Si Si O O O Si Si O O Si O O Si O O O O O O O O O Si O Si Si O O O O Si Si O O Si O Hf O Hf O Hf Hf O O Hf Hf O O O O Hf O O O O O O O Hf O Hf O Hf O Hf O O Hf O O Hf O O O Hf O Hf O O O O O Hf O O O Hf O O O O Hf Hf O Hf Hf Hf O O O Hf O O O O O Hf O Ca O Ca O Sr O O O Ca Ca Ca O O Ca Sr", "tags": "0111010001010011100100100000110011000100101011101110101000011010111101111122111211212222112221121111121221112222222211111211121212211212222112221111111111111111", "positions_angstrom": [[2.293, 9.936, 7.311], [7.802, 0.546, 10.147], [2.872, 0.032, 13.227], [2.58, 5.128, 11.126], [10.026, 10.475, 7.517], [10.221, 8.355, 11.614], [7.614, 9.796, 6.208], [3.198, 8.731, 6.717], [0.568, 2.601, 8.784], [3.743, 1.334, 12.56], [9.346, 1.275, 5.42], [1.306, 5.156, 12.351], [1.461, 1.271, 8.792], [9.196, 4.045, 5.551], [5.787, 2.756, 11.85], [7.032, 5.921, 9.731], [5.136, 0.485, 10.61], [6.15, 9.936, 8.363], [1.002, 10.329, 8.211], [7.137, 3.624, 11.618], [3.392, 6.002, 7.593], [3.493, 7.612, 7.87], [8.328, 7.064, 12.344], [0.441, 7.893, 5.917], [5.853, 1.203, 6.402], [0.282, 7.858, 7.558], [1.754, 5.787, 7.66], [6.083, 5.442, 6.859], [7.217, 4.326, 10.132], [2.168, 0.801, 14.415], [0.398, 6.431, 8.369], [9.341, 2.633, 6.34], [5.717, 6.985, 13.372], [3.679, 2.796, 10.318], [2.081, 8.043, 5.645], [0.166, 2.857, 7.242], [4.703, 9.292, 6.235], [2.931, 4.149, 9.855], [6.062, 10.117, 6.747], [10.09, 9.16, 5.336], [6.673, 2.979, 15.546], [6.029, 2.026, 8.862], [4.553, 5.068, 16.243], [9.2, 10.286, 6.111], [0.863, 9.508, 9.61], [1.442, 3.792, 9.356], [0.51, 9.7, 11.173], [9.614, 5.577, 7.773], [10.084, 0.534, 11.462], [4.558, 1.86, 11.293], [9.722, 2.387, 9.646], [6.267, 6.156, 8.302], [3.928, 9.365, 13.5], [4.55, 5.86, 6.392], [1.856, 9.897, 12.055], [10.116, 6.56, 5.405], [7.469, 5.895, 6.086], [5.995, 3.833, 6.863], [8.076, 2.392, 7.32], [6.318, 0.566, 9.51], [1.165, 3.769, 13.142], [9.087, 5.544, 6.196], [8.981, 1.49, 10.75], [3.85, 4.76, 8.563], [10.268, 5.569, 11.888], [8.445, 6.698, 9.875], [6.091, 6.492, 10.942], [9.625, 6.852, 11.056], [6.465, 2.39, 7.345], [8.362, 2.551, 11.818], [0.421, 6.706, 9.905], [6.846, 6.408, 12.452], [6.645, 0.207, 15.649], [8.537, -0.402, 19.275], [4.966, -0.663, 21.421], [8.458, 0.598, 23.0], [1.476, 8.811, 17.687], [1.662, 4.716, 19.332], [3.179, 2.164, 18.012], [6.704, 1.75, 23.429], [3.155, 8.69, 19.8], [8.432, -0.631, 15.749], [10.204, 3.184, 21.897], [1.45, 1.126, 17.714], [4.965, 4.586, 21.415], [10.211, -0.692, 23.374], [1.454, -0.658, 21.416], [4.96, 5.846, 22.997], [6.677, 0.593, 18.854], [3.452, 6.302, 16.518], [10.213, 6.999, 23.427], [8.461, 7.314, 21.614], [4.962, 7.313, 21.608], [6.751, 8.743, 19.776], [8.797, 0.906, 17.163], [4.958, 0.598, 23.0], [1.163, 6.416, 18.54], [5.071, 4.695, 19.381], [7.87, 8.043, 15.316], [6.84, 1.76, 17.042], [3.891, 4.166, 15.088], [1.455, 0.599, 22.998], [10.598, 6.734, 15.819], [1.454, 2.066, 21.607], [1.457, 5.849, 22.994], [4.52, 4.021, 17.571], [6.608, 5.859, 19.278], [10.257, 2.396, 17.669], [6.714, -0.692, 23.371], [4.957, 2.06, 21.605], [3.207, 4.557, 23.359], [10.21, 8.436, 21.9], [8.453, 4.592, 21.416], [3.206, 3.179, 21.894], [8.455, 2.065, 21.609], [1.449, 4.59, 21.414], [3.353, 0.649, 19.332], [1.645, 3.657, 17.647], [6.616, 3.366, 19.808], [10.26, 7.444, 17.576], [8.867, 6.032, 17.989], [3.208, 6.996, 23.425], [3.448, 5.94, 19.37], [5.061, -0.591, 19.263], [10.122, 0.847, 19.395], [6.708, 4.557, 23.373], [10.247, 3.754, 19.567], [6.708, 6.998, 23.43], [3.014, 7.504, 18.134], [6.713, 8.432, 21.902], [8.466, -0.659, 21.418], [1.372, -0.351, 19.236], [8.245, 4.598, 19.285], [6.706, 3.183, 21.899], [10.206, 3.102, 15.826], [10.205, 1.75, 23.427], [3.208, -0.693, 23.367], [8.459, 5.846, 23.001], [3.207, 1.748, 23.425], [4.719, 1.43, 17.005], [10.215, 8.749, 19.74], [1.46, 7.316, 21.603], [10.204, 4.558, 23.369], [3.211, 8.432, 21.9], [4.792, 8.595, 17.74], [1.598, 4.933, 15.325], [1.819, 6.355, 13.302], [0.218, 1.782, 14.03], [7.167, 4.79, 12.735], [5.357, 8.446, 15.204], [9.764, -0.395, 14.385], [3.242, 3.344, 19.766], [8.747, 8.893, 17.635], [6.936, 7.381, 17.761], [8.081, 4.648, 15.796], [9.922, 7.824, 13.951], [8.256, 3.309, 17.768], [6.004, 5.794, 16.242], [4.634, 2.126, 14.753], [3.667, 7.373, 12.125]]}, "run_times": ["melt and quench of 2 cells with the learned potential PET-MAD, 64 runs (160 atoms): 1,913 to 5,039 s each on 4 vCPUs (AMD EPYC, Intel Xeon).", "r²SCAN relaxation, 128 runs (160 atoms): 140 to 830 s each on 16 vCPUs (AMD EPYC, Intel Xeon).", "HSE06 single point, 4 runs (160 atoms): 437 to 638 s each on 16 vCPUs (AMD EPYC)."]}